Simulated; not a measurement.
{"formula": "NbCoSn", "space_group": "F-43m", "property": "effective masses", "method": {"name": "r²SCAN without spin–orbit coupling or phonons, as the bare bands' conductivity masses, averaged over each edge's carriers at 300 K", "program": "The DFT code and BoltzTraP2 26.3.1", "known_error": "We have no test on the edges of a gap that may lie between d levels, whose masses depend strongly on the functional."}, "notes": ["The distance to the next band is the least at one k-point, among the states within 0.1 eV of the edge.", "Spin–orbit coupling on its heavy atoms can change the masses markedly.", "Spin–orbit coupling splits a degenerate valence top, and in our tests on nine cubic crystals made the holes' density-of-states mass 1.8 times lighter.", "The remaining notes are on the crystal's structure and ground state.", "In an intermetallic compound, boride, carbide or silicide of a transition metal, the gap in r²SCAN can be too wide as well as too narrow."], "caution": "Some of these results are doubtful; see the notes after them.", "values": {"electron_mass_mₑ": 1.4, "electron_density_of_states_mass_mₑ": 3.1, "effective_density_of_conduction_states_at_300_K_per_cm3": 1.4e+20, "conduction_bottom_at": "X", "distance_to_the_next_conduction_band_eV": 0.09, "hole_mass_mₑ": 1.2, "hole_density_of_states_mass_mₑ": 6.4, "effective_density_of_valence_states_at_300_K_per_cm3": 4.1e+20, "valence_top_at": "L", "distance_to_the_next_valence_band_eV": 0.0}, "structure": {"cell": {"a": 5.93}, "sites": [["Nb", "4a", 0, 0, 0], ["Co", "4c", 0.25, 0.25, 0.25], ["Sn", "4b", 0.5, 0.5, 0.5]], "relaxed_in": "r²SCAN", "starting_structure": "a calculated one from the Materials Project"}, "ground_state": {"method": "r²SCAN", "program": "dft", "energy_above_hull_meV_per_atom": 0, "magnetic_order": "none"}, "notes_on_the_results": {"notes": ["Two bands meet at the valence top.", "HSE06 puts the valence top at W, so the holes' masses may differ from these.", "With spin–orbit coupling the valence top is at W, so the holes' masses may differ from these.", "The remaining notes are on the crystal's structure and ground state.", "Learned potentials relaxed some other structures of this formula and put them higher, and DFT didn't calculate them, so one may still be lower."]}, "run_times": {"this_property": ["r²SCAN single point with band energies, 6 runs (3 atoms, 6×6×6 k-mesh): from 5 s (bands at 45 k-points) to 11 s (bands at 320 k-points) on 4 vCPUs (AMD EPYC), summing to 51 s.", "BoltzTraP2, band interpolation and Boltzmann transport (3 atoms, 5 bands, 574 irreducible k-points): 43 s on 4 vCPUs (Intel Xeon).", "Together these used 6.3 vCPU-minutes."]}}